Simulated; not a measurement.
{"formula": "Sc6CuP2", "space_group": "P-62m", "property": "relaxed structure and formation energy", "method": {"name": "r²SCAN", "program": "dft", "known_error": "On compounds other than oxides and halides in our tests, it missed measured formation enthalpies by 0.06 eV per atom and volumes by 1.6% on average. Its competing phases and elements may have used any of our builds. Put on one zero, their energies agreed within 0.13 meV per atom in nine of ten, but about one magnetic run in fifty ended in another state."}, "notes": ["A learned potential took the relaxation's first steps, and DFT finished it. No distortion of lower symmetry was looked for, except any that an order of spins or orbitals brings, so the crystal may be unstable against one.", "The hull is built from a list of measured and predicted phases of these elements, in the same method. Most of those were relaxed by a learned potential and then loosely by DFT, which in a few left the potential's cell as it was.", "In our tests the cohesive energies of 22 transition metals missed by 0.4 eV per atom on average, and a compound carries its elements' errors in proportion.", "The states at the Fermi level are averaged over about 0.1 eV.", "A label such as Sc1 counts that element's sites, in the structure's order.", "The formation energy is relative to hcp Sc (ferromagnetic in r²SCAN, unlike the real metal; the moments lower that metal by about 40 meV per Sc atom), fcc Cu and black P (measured enthalpies usually start from red P or else from white P, which lies higher).", "Our list of phases has no other structure of this formula, so none was compared.", "r²SCAN can give a metal moments that are too large, or that the real one lacks, and can choose the wrong order."], "values": {"formation_energy_eV_per_atom": -0.801, "energy_above_hull_meV_per_atom": 59, "cohesive_energy_eV_per_atom": 4.67, "band_gap_eV": 0.0, "states_at_fermi_level_per_eV_per_atom": 0.55, "unenhanced_sommerfeld_coefficient_mJ_per_K2_per_mol_of_atoms": 1.29, "density_g_per_cm3": 3.8, "volume_Å3_per_atom": 19.21, "magnetic_order": "ferromagnetic", "kind_of_order_is_decided_in_this_method": true, "net_moment_μB_per_formula_unit": 5.49, "dimensions_of_bonding": 3, "is_polar": false, "nearest_neighbours_Å": {"Sc–Cu": 2.65, "Sc–P": 2.74}, "neighbours": {"Sc1": "4 P at 2.90 Å, 1 Cu at 2.99 Å and 6 Sc (2 at 3.07 and 4 at 3.24 Å)", "Sc2": "2 Cu at 2.65 Å, 2 P at 2.74 Å and 8 Sc (2 at 3.07, 2 at 3.17 and 4 at 3.24 Å)", "Cu": "9 Sc (6 at 2.65 and 3 at 2.99 Å) [tricapped trigonal prism]", "P": "9 Sc (3 at 2.74 and 6 at 2.90 Å)"}, "shortest_distances_of_other_pairs_Å": {"Cu–Cu": 3.83}, "lowest_mixture_of_other_formulas": [{"formula": "Sc3P2", "space_group": "Pnma", "share_of_atoms": 0.37, "formation_energy_eV_per_atom": -1.425, "structure_is_from": "the Materials Project"}, {"formula": "Sc2Cu", "space_group": "Pnma", "share_of_atoms": 0.333, "formation_energy_eV_per_atom": -0.205, "structure_is_by_analogy": true}, {"formula": "Sc3P", "space_group": "Pnma", "share_of_atoms": 0.296, "formation_energy_eV_per_atom": -0.893, "structure_is_from": "the Materials Project"}], "energy_above_that_mixture_meV_per_atom": 59}, "structure": {"cell": {"a": 7.216, "c": 3.835}, "sites": [["Sc", "3f", 0.414, 0, 0], ["Sc", "3g", 0.7466, 0, 0.5], ["Cu", "1a", 0, 0, 0], ["P", "2d", "1/3", "2/3", 0.5]], "relaxed_in": "r²SCAN", "before_relaxation": {"source": "a calculated one from the Alexandria database", "space_group": "P-62m", "cell": {"a": 7.3, "c": 3.745}, "sites": [["Sc", "3f", 0.4027, 0, 0], ["Sc", "3g", 0.7335, 0, 0.5], ["Cu", "1a", 0, 0, 0], ["P", "2d", "1/3", "2/3", 0.5]]}}, "notes_on_the_results": {"notes": ["Through its 4 P, Sc1 shares edges with 8 Sc, and corners with 16 Sc (Sc–P–Sc 70 to 138°). Through its 2 P, Sc2 shares edges with 2 Sc, and corners with 12 Sc (Sc–P–Sc 70 to 138°). That count leaves out Cu."]}, "run_times": {"relaxation_and_ground_state": ["The learned potential PET-MAD, first guess at the structure, which DFT may not use (9 atoms): 11 s on 4 vCPUs (Intel Xeon).", "r²SCAN single point, 10 runs (9 atoms): from 9 s (225 k-points, light settings) to 51 s (637 k-points, spin-polarised) on 4 vCPUs (AMD EPYC), summing to 4.7 min.", "r²SCAN single point, 6 runs (18 atoms, spin-polarised): from 35 s (5×5×5 k-mesh, light settings) to 77 s (270 k-points) on 16 vCPUs, summing to 5.0 min.", "r²SCAN relaxation, 3 runs (spin-polarised, 6 steps): from 19 s (9 atoms, 270 k-points) to 77 s (18 atoms, 112 k-points) on 16 vCPUs (AMD EPYC), summing to 2.5 min.", "r²SCAN single point (18 atoms, 180 k-points, spin-polarised, light settings): 4.2 min on 16 vCPUs (AMD EPYC).", "r²SCAN single point with band energies (9 atoms, 637 k-points, bands at 128 k-points, spin-polarised): 16 s on 16 vCPUs (AMD EPYC).", "Together these used 3.5 vCPU-hours."]}}